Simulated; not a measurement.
{"material": "rutile TiO₂, as a (110) film strained 25% of the way to the lattice of WO₂", "wanted": "its permittivity, soft modes and gap, as a capacitor's dielectric", "series": ["rutile TiO₂, as a (110) film strained 25% of the way to the lattice of an electrode: the electrode changes", "rutile TiO₂, as a (hkl) film strained 25% of the way to the lattice of WO₂: the film's plane changes", "rutile TiO₂, as a (110) film strained towards the lattice of WO₂: the share of the misfit changes"], "method": "Plane-wave PAW DFT in VASP 6.6.1 (a patched build, r10), at 0 K and without spin, in a neutral periodic cell, Ti₈O₁₆. It has a cutoff of 600 eV, mostly the GW potentials, a correction for Pulay stress, and 16 k-points, moved a quarter of a step off Γ. The learned potential PET-MAD searched for distortions from 33 shaken starts, and PBEsol relaxed its lowest minimum. Each functional relaxed the atoms and the lattice itself, and went on downhill wherever a vibration at Γ was unstable, alone or with a strain, whose stiffness was taken from the learned potential. So only distortions with this cell's period were tried. The film is a bulk cell with no surfaces, which can stretch and shear out of its plane. Its strain is counted from the stress-free cell's lattice in the same functional, made tetragonal at its own volume, and is positive in tension. The electrode gives only its lattice, which is relaxed in that functional without spin, in a cell that lets its W atoms pair. The misfit is between the two crystals' lattices, each averaged to its ideal phase's symmetry. Force constants are by central differences: along all 69 directions in PBEsol, and along the soft and polar ones (14 in r²SCAN+rVV10 and 14 in the LDA) in the others, with PBEsol's between the rest. Optical permittivities and Born charges are by perturbation theory, which VASP doesn't have for meta-GGAs. So each permittivity that is labelled r²SCAN+rVV10 has that functional's structure and forces, but PBEsol's optical part and Born charges on that structure. For fields of 1 MV/cm, the atoms are relaxed at fixed strain under the field's forces on their zero-field Born charges, with the symmetry that the field leaves. Gaps are on a finer mesh through Γ. A hybrid's is for the r²SCAN+rVV10 structure, as PBEsol's gap there plus the hybrid's change from it on a coarse mesh. The dielectric-dependent hybrid is PBE0 with its share of exact exchange set to 1 over PBEsol's mean optical permittivity there.", "definitions": "Permittivities are relative and at fixed strain, for one domain with classical ions at 0 K, and have no part from moving walls, hopping defects or carriers. a, b and c are the conventional axes of the ideal rutile structure, as this cell deforms them. Where it shears them, values along a, b and c are along the three perpendicular directions that lie nearest to them. A mean is a third of the trace. A numerical range is for every force constant being 0.1 eV/Å² stiffer or softer, and a permittivity is given as over a value where a direction that carries a dipole is too flat to resolve. The permittivity between two fields is the change in electric displacement over the change in field, each applied to the relaxed cell. An axis's soft mode is the lowest transverse vibration that gives at least a tenth of the ions' permittivity along it, or else the one that gives most. Where several give about a tenth, a slight change in the forces can change which that is. Even with no strain, a film's plane can split equal vibrations, and so their share. A negative frequency is an imaginary one. A polar distortion is one that allows a polarisation which the ions on their ideal sites wouldn't, and may be only a dopant's off-centring. Shifts are from the nearest ideal sites, less the anions' mean shift. Their polarisation has no part from the electrons, and includes that of the atoms that move around a dopant or vacancy, which isn't ferroelectricity. Space groups hold within 0.012 Å, and coordinations are Hoppe's effective ones. A cell's framework is the bonds of the cations on Ti's sites, up to 1.3 times each one's mean length. The cell counts as its phase while it keeps most of the ideal framework's bonds, gains few others, and keeps roughly its shape, so it may be tilted, distorted, or rebuilt around a dopant.", "known_errors": ["Against measurements, where the first method is judged by marks that were set beforehand. In these checks alone, a cell with any polar distortion counts as having a 1/ε of 0, since none of the measured crystals is ferroelectric.", "1/ε of rutile, anatase, SnO₂ and GeO₂ at room temperature, in r²SCAN+rVV10, PBEsol and the LDA: 7 values are off by a mean 27%, 31% and 21%, or with signs −23%, −31% and −19% (mark 20%). That misses.", "1/ε of rutile, titanates and BaZrO₃ under 50 K, in r²SCAN+rVV10, PBEsol and the LDA: 6 values are off by a mean 32%, 49% and 31%, or with signs −27%, −49% and −2.7% (mark 20%). That misses.", "1/ε between undoped oxides or their axes, in r²SCAN+rVV10, PBEsol and the LDA: 20 changes are off by 23%, 24% and 26% of their mean size (mark 50%); the sign is right in 20, 20 and 20 of 20 (mark 80%). That passes. Scored again afterwards, with each polar cell's own permittivity: 20 changes are off by 24%, 26% and 26% of their mean size; the sign is right in 20, 19 and 20 of 20.", "Anatase's soft mode under strain, with no measurement on strained rutile, in r²SCAN+rVV10, PBEsol and the LDA: 3 changes are off by 113%, 121% and 62% of their mean size (mark 50%); the sign is right in 3, 3 and 3 of 3 (mark 100%). That misses.", "SrTiO₃'s permittivity between ±1 MV/cm at room temperature, from a fit that is probably extrapolated, and which of two directions in rutile a field lowers more, in r²SCAN+rVV10, PBEsol and the LDA: 1 value is off by 39%, 54% and 17%, or with signs 39%, 54% and 17% (mark 30%); the sign is right in 1, 1 and 1 of 1 (mark 100%). That misses.", "Undoped oxides' soft modes at room temperature, in r²SCAN+rVV10, PBEsol and the LDA: 11 values are off by a mean 17%, 27% and 15%, or with signs −14%, −27% and −9% (mark 15%). That misses.", "Lattice constants from rutile to RuO₂, IrO₂ and SnO₂, in r²SCAN+rVV10, PBEsol and the LDA: 6 changes are off by 10%, 17% and 16% of their mean size (mark 20%); the sign is right in 6, 6 and 6 of 6 (mark 100%). That passes.", "Undoped oxides' lattice constants at room temperature, in r²SCAN+rVV10, PBEsol and the LDA: 12 values are off by a mean 0.2%, 0.3% and 1.2%, or with signs −0.2%, −0.3% and −1.2% (mark 0.5%). That passes.", "Undoped oxides' optical permittivity, which for the first method is PBEsol's on its structure, in r²SCAN+rVV10, PBEsol and the LDA: 7 values are off by a mean 15%, 16% and 15%, or with signs 15%, 16% and 15% (mark 10%). That misses.", "Undoped oxides' gaps, mostly optical ones, in HSE06, the dielectric-dependent hybrid, r²SCAN+rVV10, PBEsol and the LDA: 18 values are off by a mean 8%, 6%, 29%, 42% and 40%, or with signs −2.6%, 3.0%, −29%, −42% and −40% (mark 10%); 11 changes are off by 38%, 20%, 38%, 48% and 43% of their mean size (mark 50%); the sign is right in 10, 11, 10, 9 and 10 of 11 (mark 80%). That passes.", "Undoped rutile TiO₂ is much too soft here. Its permittivity in r²SCAN+rVV10 is about 270 along a and 440 along c, against a measured 90 and 167 at room temperature, and 115 and 251 at 4 K (Samara and Peercy). So it probably turns polar too readily with strain or dopants. In PBEsol even the stress-free crystal distorts, by its vibration at (½, ½, ¼), which the real one doesn't.", "A ferroelectric cell's permittivity is that of one frozen domain. So a dopant or strain that makes it more polar can lower it here, and yet raise it at room temperature, by bringing the Curie point nearer. No such permittivity has a check against measurements.", "A finer k-mesh moved a soft mode's force constant by up to 0.1 eV/Å² in rutile, anatase and SrTiO₃, which is about 3% of a permittivity of 100, and 30% of one of 1,000. Equivalent axes can differ by as much. Four cases were repeated whole on finer meshes, which moved their gaps by under 1%.", "In the first 63 repeats in Quantum ESPRESSO, with other potentials, PBEsol's 1/ε differed by a median 3%. Soft crystals differed more: KTaO₃'s permittivity was about 330 here and 2,500 there, and BaO's 109 and 75.", "The learned potential slightly favours polar forms. Of the first 135 cells that were searched again from another seed, two ended lower, by 1 and 4 meV per formula unit. "], "static_permittivity_normal_to_the_film": {"r²SCAN+rVV10": 137, "PBEsol": 170, "LDA": 116}, "static_permittivity_along_a_b_c": {"r²SCAN+rVV10": [144, 144, 233], "PBEsol": [152, 152, 318], "LDA": [140, 140, 250]}, "mean_static_permittivity": {"r²SCAN+rVV10": 174, "PBEsol": 207, "LDA": 177}, "principal_static_permittivities": {"r²SCAN+rVV10": [137, 151, 233], "PBEsol": [133, 170, 318], "LDA": [116, 164, 250]}, "optical_permittivity_along_a_b_c": {"PBEsol on the r²SCAN+rVV10 structure": [7.08, 7.08, 8.71], "PBEsol": [6.99, 6.99, 8.66], "LDA": [7.17, 7.17, 8.79]}, "normal to the film": {"static_permittivity's_numerical_range": {"r²SCAN+rVV10": [132, 143], "PBEsol": [162, 178], "LDA": [112, 119]}, "permittivity_between_fields_of_±1_MV_per_cm": {"r²SCAN+rVV10": 125, "PBEsol": 146, "LDA": 109}, "polarisation_gained_in_each_field_uC_per_cm2": {"r²SCAN+rVV10": [10.99, 10.99], "PBEsol": [12.88, 12.88], "LDA": [9.58, 9.58]}, "energy_stored_in_each_field_J_per_cm3": {"r²SCAN+rVV10": [5.2, 5.2], "PBEsol": [5.94, 5.94], "LDA": [4.6, 4.6]}}, "soft_mode_along_a_b_c_per_cm": {"r²SCAN+rVV10": [104, 104, 100], "PBEsol": [105, 105, 92], "LDA": [107, 107, 101]}, "its_share_of_the_ions'_permittivity": {"r²SCAN+rVV10": [0.19, 0.19, 0.2], "PBEsol": [0.17, 0.17, 0.28], "LDA": [0.17, 0.17, 0.31]}, "the_cell's_lowest_and_highest_optical_vibration_per_cm": {"PBEsol": [41, 792]}, "gap_eV": {"r²SCAN+rVV10": 2.27, "PBEsol": 1.93, "LDA": 1.88, "HSE06": 3.45, "dielectric-dependent hybrid": 3.09}, "dielectric-dependent_hybrid's_share_of_exact_exchange": 0.131, "space_group": {"r²SCAN+rVV10": "Imma", "PBEsol": "Imma", "LDA": "Imma"}, "a_b_c_A": {"r²SCAN+rVV10": [4.631, 4.631, 2.906], "PBEsol": [4.637, 4.637, 2.897], "LDA": [4.598, 4.598, 2.878]}, "angles_deg": {"r²SCAN+rVV10": [90.0, 90.0, 90.7], "PBEsol": [90.0, 90.0, 90.8], "LDA": [90.0, 90.0, 90.8]}, "volume_per_formula_unit_A3": {"r²SCAN+rVV10": 31.15, "PBEsol": 31.14, "LDA": 30.43}, "mean_polar_shift_of_Ti_along_a_b_c_A": {"r²SCAN+rVV10": [0.0, 0.0, 0.0], "PBEsol": [0.0, 0.0, 0.0], "LDA": [0.0, 0.0, 0.0]}, "as_a_film": {"normal_along_a_b_c": [0.71, 0.71, 0.0], "electrode's_a_c_A": {"r²SCAN+rVV10": [4.887, 2.772], "PBEsol": [4.89, 2.769], "LDA": [4.86, 2.755]}, "strain_of_a_c_that_sets_the_plane_percent": {"r²SCAN+rVV10": [1.65, -1.51], "PBEsol": [1.62, -1.45], "LDA": [1.69, -1.41]}, "mean_stress_in_the_plane_GPa": {"r²SCAN+rVV10": -0.7, "PBEsol": -0.9, "LDA": 0.2}, "energy_over_the_stress-free_cell_meV_per_formula_unit": {"r²SCAN+rVV10": 14.2, "PBEsol": 11.5, "LDA": 14.1}}, "what_explains_them_in_r²SCAN+rVV10": {"by_element": {"Ti": {"mean_bond_A": 1.949, "shortest_bond_A": 1.881, "coordination": 5.9, "largest_shift_A": 0.11, "mean_PBEsol_born_charge_along_a_b_c_e": [6.01, 6.01, 7.6]}, "O": {"largest_shift_A": 0.01, "mean_PBEsol_born_charge_along_a_b_c_e": [-3.0, -3.0, -3.8]}}, "framework's_bonds": {"ideal": 48, "lost": 0, "new": 0}, "valence_edge": {"over_the_mean_potential_at_the_oxygen_cores_eV": 122.73, "elements'_shares": {"O": 0.95, "Ti": 0.05}}, "conduction_edge": {"over_the_mean_potential_at_the_oxygen_cores_eV": 125.0, "elements'_shares": {"Ti": 0.96}}}, "changes": {"from": "rutile TiO₂, as a (110) film at 0% biaxial strain", "1000 over the static permittivity normal to the film": {"r²SCAN+rVV10": 3.6, "PBEsol": 2.5, "LDA": 3.5, "methods_agree_on_the_sign": "yes"}, "1000 over the mean static permittivity": {"r²SCAN+rVV10": 2.7, "PBEsol": 2.8, "LDA": 1.6, "methods_agree_on_the_sign": "yes"}, "the permittivity between fields of ±1 MV/cm normal to the film": {"r²SCAN+rVV10": -68.0, "PBEsol": -79.0, "LDA": -54.0, "methods_agree_on_the_sign": "yes"}, "the gap, in eV": {"r²SCAN+rVV10": 0.06, "PBEsol": 0.06, "LDA": 0.04, "HSE06": 0.05, "dielectric-dependent hybrid": 0.09, "methods_agree_on_the_sign": "yes"}}, "r²SCAN+rVV10_structure": {"cell_A": [[4.601, 4.601, 0.0], [4.66, -4.66, 0.0], [-4.63, 0.029, -5.812]], "fractional_positions": {"Ti": "0.3750 0.8616 0.7500; 0.1250 0.6384 0.2500; 0.8750 0.3883 0.7500; 0.2500 0.2500 0.5000; 0.6250 0.1117 0.2500; 0.0000 0.0160 0.0000; 0.7500 0.7500 0.5000; 0.5000 0.4840 0.0000", "O": "0.3744 0.1784 0.7489; 0.3752 0.5698 0.7504; 0.0544 0.7500 0.5000; 0.4456 0.7500 0.5000; 0.1256 0.3216 0.2511; 0.1248 0.9302 0.2496; 0.1955 0.5001 0.0000; 0.8744 0.0705 0.7489; 0.8752 0.6806 0.7504; 0.5544 0.2500 0.5000; 0.9456 0.2500 0.5000; 0.6256 0.4295 0.2511; 0.3045 0.9999 0.0000; 0.6955 0.9999 0.0000; 0.6248 0.8194 0.2496; 0.8045 0.5001 0.0000"}}, "run_times": ["a search with the learned potential PET-MAD, 3 runs (12 to 24 atoms): 47 to 63 s each on 16 vCPUs (AMD EPYC, Intel Xeon).", "PBEsol relaxation in VASP, 7 runs (12 to 24 atoms): 224 to 577 s each on 16 vCPUs (AMD EPYC, Intel Xeon).", "PBEsol forces on displaced atoms in VASP, 11 runs (24 atoms): 512 to 931 s each on 16 vCPUs (AMD EPYC, Intel Xeon).", "r²SCAN+rVV10 relaxation in VASP, 3 runs (12 to 24 atoms): 807 to 1,492 s each on 16 vCPUs (AMD EPYC).", "PBEsol permittivity and Born charges by perturbation theory in VASP, 3 runs (24 atoms): 1,146 to 1,226 s each on 16 vCPUs (AMD EPYC, Intel Xeon).", "r²SCAN+rVV10 forces on displaced atoms in VASP, 6 runs (24 atoms): 420 to 1,184 s each on 16 vCPUs (AMD EPYC, Intel Xeon).", "r²SCAN+rVV10 relaxation under constant forces in VASP (24 atoms): 980 s on 16 vCPUs (AMD EPYC).", "r²SCAN+rVV10 levels on a fine mesh in VASP (24 atoms): 534 s on 16 vCPUs (AMD EPYC).", "PBEsol relaxation under constant forces in VASP (24 atoms): 379 s on 16 vCPUs (AMD EPYC).", "PBEsol levels on a fine mesh in VASP, 3 runs (24 atoms): 194 to 323 s each on 16 vCPUs (AMD EPYC).", "LDA relaxation in VASP, 3 runs (12 to 24 atoms): 205 to 877 s each on 16 vCPUs (AMD EPYC, Intel Xeon).", "LDA forces on displaced atoms in VASP, 2 runs (24 atoms): 286 to 940 s each on 16 vCPUs (AMD EPYC, Intel Xeon).", "LDA permittivity and Born charges by perturbation theory in VASP (24 atoms): 791 s on 16 vCPUs (AMD EPYC).", "LDA relaxation under constant forces in VASP (24 atoms): 264 s on 16 vCPUs (AMD EPYC).", "LDA levels on a fine mesh in VASP (24 atoms): 266 s on 16 vCPUs (AMD EPYC).", "HSE06 single point in VASP, 2 runs (24 atoms): 667 to 792 s each on 32 vCPUs (AMD EPYC).", "dielectric-dependent hybrid single point in VASP (24 atoms): 399 s on 32 vCPUs (AMD EPYC)."]}